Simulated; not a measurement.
{"formula": "Ti3AlC", "space_group": "Pm-3m", "property": "dilute substitutional solute", "of": {"solute": "O", "on_the_site_of": "C"}, "method": {"name": "r²SCAN supercell, relaxed in a fixed cell and corrected for its strain", "program": "dft", "known_error": "In pure non-magnetic metals, plain r²SCAN missed 22 measured heats of solution by 0.13 eV on average and up to 0.5, 32 changes of volume by 0.6 Å³ and up to 3.8, with transition metals' the worst, and 18 bindings with a vacancy by 0.07 eV and up to 0.2, and all three heats at saturation were 0.3 to 0.7 eV too high; no compound was checked."}, "notes": ["One atom of O took the place of one of C in a supercell of 50 atoms that repeats every 9.3 Å, and the atoms were relaxed in the fixed cell.", "Only the kinds of vacancy beside the solute were calculated, and the host's commonest may be another."], "structure": {"cell": {"a": 4.167}, "sites": [["Ti", "3c", 0, 0.5, 0.5], ["Al", "1a", 0, 0, 0], ["C", "1b", 0.5, 0.5, 0.5]], "relaxed_in": "r²SCAN", "starting_structure": "a calculated one from the Materials Project"}, "values": {"replaces": "C", "heat_of_solution_from_its_element_eV": -5.28, "chemical_potential_of_the_replaced_atom_for_that_heat_from_its_element_eV": -2.14, "heat_of_solution_at_saturation_eV": 0.65, "change_of_volume_Å3_per_solute_atom": -3.3, "strongest_binding_with_a_neighbouring_vacancy_that_is_not_rare_at_that_chemical_potential_eV": 0.23, "that_vacancy_is_of": "C"}, "ground_state": {"method": "r²SCAN", "program": "dft", "energy_above_hull_meV_per_atom": 0, "magnetic_order": "none"}, "notes_on_the_results": {"notes": ["Its heat of solution on C is −5.28 eV, counted from O₂ molecules, so dissolving it gives off heat. That is for the growth of the host that favours the solute most, with a chemical potential, counted from the element at 0 K, of −2.14 eV for C, in equilibrium with solid Ti₃Al from the Materials Project. At saturation the heat on C is 0.65 eV, with chemical potentials, counted from the elements at 0 K, of −5.81 eV for O and −2.02 eV for C, in equilibrium with solid Ti₆Al₂CO from our own calculations. That heat depends on how stable solid Ti₆Al₂CO really is, for which only a predicted structure was used. The higher the heat at saturation, the less dissolves there. The other elements' sites weren't calculated, and may be cheaper.", "Relaxing moves the nearest atoms: 6 Ti by under 0.01 Å. The O stays on the site, and as nearest neighbours has 6 Ti at 2.08 Å. By the cell's stress and the host's bulk modulus, each atom of O would shrink the crystal by 3.3 Å³, or 23% of a mean atom's volume. This state has no moments, and no run started with one on the solute.", "Its binding energy with a vacancy of C at 4.17 Å is 0.23 eV, so they attract. There the O, which is on C, hardly moves towards the empty site or away. With other neighbours it is 1.17 eV for Ti at 2.08 Å. Each is counted from the solute and the vacancy in cells of their own, with every cell corrected for its strain. A lone vacancy takes 0.25 eV on C and 2.88 eV on Ti, in the growth for which the heat of solution is given. A kind that takes over 0.3 eV more than the cheapest is rare, and its binding doesn't count.", "No site between the atoms was calculated. Each cell was relaxed again after the O, or a lone vacancy's neighbour, had been pushed 0.3 Å off its place, so that no symmetry could hold it. That gained no more than 0.02 eV. A lower form may still have been missed. Zero-point motion and the entropy of vibrations are left out."]}, "run_times": {"this_property": ["Choice of a supercell: 2 s on 16 vCPUs (Intel Xeon).", "r²SCAN single point, 13 runs: from 19 s (5 atoms, 2,400 k-points) to 3.4 min (49 atoms, 240 k-points) on 16 vCPUs (AMD EPYC), summing to 20 min.", "r²SCAN relaxation in a fixed cell, 15 runs (3×3×3 k-mesh): from 26 s (50 atoms, 4 steps) to 51 s (49 atoms, 5 steps) on 16 vCPUs (AMD EPYC), summing to 9.8 min.", "Together these used 8.1 vCPU-hours.", "Its runs, timed or not, include those on the perfect crystal, but not any shared ones behind its elements' energies and its competing phases."]}}